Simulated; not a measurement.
{"formula": "CaMnPtGe2", "space_group": "I-4m2", "property": "electric field gradients and quadrupole couplings", "method": {"name": "r²SCAN", "program": "dft", "known_error": "These runs use the DFT code's usual PAW data, as the ground state did."}, "notes": ["The gradients are for atoms at rest. Vzz is the tensor's principal value of largest size. A coupling is the size of eQVzz/h, for the isotope's tabulated quadrupole moment Q (Stone, IAEA, INDC(NDS)-0833, 2021).", "Spin–orbit coupling is left out, which can move the gradients at and beside Pt. In our tests it moved some heavy elements' by next to nothing, and Bi's in Bi₂Se₃ by over half.", "We haven't compared a gradient at Pt with measurement, so the known error doesn't cover it.", "The remaining notes are on the crystal's structure and ground state.", "r²SCAN can give a metal moments that are too large, or that the real one lacks, and can choose the wrong order."], "caution": "Some of these results are doubtful; see the notes after them.", "values": {"sites": {"Ca": {"Vzz_1e21_V_per_m2": -0.52, "asymmetry": 0.19, "isotope": "43Ca", "quadrupole_coupling_size_MHz": 0.512, "highest_NQR_line_MHz": 0.109}, "Mn": {"Vzz_1e21_V_per_m2": 0.59, "asymmetry": 0.94, "isotope": "55Mn", "quadrupole_coupling_size_MHz": 4.71, "highest_NQR_line_MHz": 1.26}, "Pt": {"Vzz_1e21_V_per_m2": -2.65, "asymmetry": 0.81, "Vzz_axis": "at right angles to c"}, "Ge": {"Vzz_1e21_V_per_m2": -8.62, "asymmetry": 0.15, "isotope": "73Ge", "quadrupole_coupling_size_MHz": 40.9, "highest_NQR_line_MHz": 6.8}}}, "structure": {"cell": {"a": 4.117, "c": 10.857}, "sites": [["Ca", "2a", 0, 0, 0], ["Mn", "2c", 0, 0.5, 0.25], ["Pt", "2d", 0, 0.5, 0.75], ["Ge", "4e", 0, 0, 0.3855]], "relaxed_in": "r²SCAN", "starting_structure": "a calculated one from the Alexandria database"}, "ground_state": {"method": "r²SCAN", "program": "dft", "energy_above_hull_meV_per_atom": 0, "magnetic_order": "antiferromagnetic"}, "notes_on_the_results": {"notes": ["By Löwdin's projections in the DFT code, Pt's d orbitals hold 9.03 electrons, and dxy + dx²−y² − (dxz + dyz)/2 − dz² is −0.02, with z along the axis of Vzz. These counts move charge from anions to cations, so they compare only between sites with like neighbours, and to about 0.03 electron. A positive imbalance makes Vzz more positive, but uneven p orbitals, which aren't counted, often outweigh it.", "The gradient at Pt is what is left of large parts that cancel.", "At Ca, Mn and Ge, a coarser mesh of k-points may change the gradient by up to a quarter, or by 0.04 × 10²¹ V/m² where it is small.", "The gradients are those of the magnetic state, whose order, uneven filling of the orbitals or slight distortion can give a site a gradient or an asymmetry that the structure's symmetry forbids. Where it makes a site's atoms differ, the largest is given. Vzz runs from −8.62 to −8.04 at Ge. An NQR line leaves out the hyperfine field of that order, which would split it.", "Where the asymmetry is near 1, Vzz's sign and axis say little.", "The remaining notes are on the crystal's structure and ground state.", "In its magnetic order, a distortion strains the crystal by up to 0.4%, which is averaged out in the structure that is given."]}, "run_times": {"this_property": ["r²SCAN single point with electric field gradients (10 atoms, 2,160 k-points, spin-polarised): 3.5 min on 16 vCPUs (Intel Xeon).", "r²SCAN single point with electric field gradients on a coarser k-mesh as a check (10 atoms, 1,152 k-points, spin-polarised): 82 s on 16 vCPUs (Intel Xeon).", "r²SCAN single point (10 atoms, 525 k-points, spin-polarised): 55 s on 16 vCPUs (AMD EPYC).", "Together these used 93 vCPU-minutes."]}}